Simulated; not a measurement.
{"formula": "KEuGe2O6", "space_group": "C2/c", "property": "electric field gradients and quadrupole couplings", "method": {"name": "r²SCAN", "program": "dft", "known_error": "In our tests on 74 crystals, none a known magnet or with a U, 83 quadrupole couplings lay typically 10% from the measured ones, but small ones can be far off, and in four salts with nearly degenerate d orbitals Fe's Mössbauer splittings were mostly 1.6 to 3 times too large."}, "notes": ["The gradients are for atoms at rest. Vzz is the tensor's principal value of largest size. A coupling is the size of eQVzz/h, for the isotope's tabulated quadrupole moment Q (Stone, IAEA, INDC(NDS)-0833, 2021). A site's number counts its element's sites in the structure's order.", "Spin–orbit coupling is left out, which can move the gradients at and beside Eu. In our tests it moved some heavy elements' by next to nothing, and Bi's in Bi₂Se₃ by over half.", "The gradients are those of the magnetic state, whose order, uneven filling of the orbitals or slight distortion can give a site a gradient or an asymmetry that the structure's symmetry forbids. Where it makes a site's atoms differ, the largest is given. An NQR line leaves out the hyperfine field of that order, which would split it.", "The remaining notes are on the crystal's structure and ground state.", "r²SCAN puts Eu's filled 4f levels too high, which narrows the gap of a compound of divalent Eu or closes it, and its volume can be 5% too small. It also binds trivalent Eu too weakly, by about 0.6 eV for each Eu atom beyond its usual error, in our test against measurement.", "Beside the open 4f shell of trivalent Ce, Eu or Yb, the gap in r²SCAN usually opens at the 4f levels, and was 4 to 8 times too narrow in our tests on five oxides.", "r²SCAN can choose the wrong magnetic order, or give one to a crystal that really has none."], "caution": "Some of these results are doubtful; see the notes after them.", "structure": {"cell": {"a": 8.672, "b": 10.925, "c": 19.268, "beta": 102.25}, "sites": [["K", "4e", 0, 0.1052, 0.25], ["K", "8f", 0.1828, 0.3951, 0.5743], ["Eu", "4e", 0, 0.6423, 0.25], ["Eu", "8f", 0.1797, 0.2082, 0.0822], ["Ge", "8f", 0.0269, 0.0887, 0.5931], ["Ge", "8f", 0.1136, 0.4194, 0.3928], ["Ge", "8f", 0.2343, 0.3669, 0.2592], ["O", "8f", -0.0031, 0.0664, 0.3976], ["O", "8f", 0.0228, 0.3745, 0.06], ["O", "8f", 0.0742, 0.1546, 0.6808], ["O", "8f", 0.104, 0.326, 0.3162], ["O", "8f", 0.1088, 0.4254, 0.8717], ["O", "8f", 0.1313, 0.1671, 0.9573], ["O", "8f", 0.1948, 0.1176, 0.5553], ["O", "8f", 0.1936, 0.4894, 0.7243], ["O", "8f", 0.2467, 0.2511, 0.7979]], "relaxed_in": "r²SCAN", "starting_structure": "a measured one from the Crystallography Open Database"}, "values": {"sites": {"K1": {"Vzz_1e21_V_per_m2": -1.2, "asymmetry": 0.62, "Vzz_axis": "at 87° to its shortest bond (to O)", "isotope": "39K", "quadrupole_coupling_size_MHz": 1.75, "highest_NQR_line_MHz": 0.929}, "K2": {"Vzz_1e21_V_per_m2": 1.88, "asymmetry": 0.79, "Vzz_axis": "at 76° to its shortest bond (to O)", "isotope": "39K", "quadrupole_coupling_size_MHz": 2.74, "highest_NQR_line_MHz": 1.5}, "Eu1": {"Vzz_1e21_V_per_m2": null}, "Eu2": {"Vzz_1e21_V_per_m2": null}, "Ge1": {"Vzz_1e21_V_per_m2": -8.14, "asymmetry": 0.91, "isotope": "73Ge", "quadrupole_coupling_size_MHz": 38.6, "highest_NQR_line_MHz": 5.98}, "Ge2": {"Vzz_1e21_V_per_m2": 7.98, "asymmetry": 0.95, "isotope": "73Ge", "quadrupole_coupling_size_MHz": 37.8, "highest_NQR_line_MHz": 5.81}, "Ge3": {"Vzz_1e21_V_per_m2": 11.0, "asymmetry": 0.89, "isotope": "73Ge", "quadrupole_coupling_size_MHz": 51.9, "highest_NQR_line_MHz": 8.07}, "O1": {"Vzz_1e21_V_per_m2": 9.16, "asymmetry": 0.23, "isotope": "17O", "quadrupole_coupling_size_MHz": 5.67, "highest_NQR_line_MHz": 1.68}, "O2": {"Vzz_1e21_V_per_m2": 9.55, "asymmetry": 0.08, "isotope": "17O", "quadrupole_coupling_size_MHz": 5.91, "highest_NQR_line_MHz": 1.77}, "O3": {"Vzz_1e21_V_per_m2": 9.22, "asymmetry": 0.86, "isotope": "17O", "quadrupole_coupling_size_MHz": 5.71, "highest_NQR_line_MHz": 1.55}, "O4": {"Vzz_1e21_V_per_m2": 9.75, "asymmetry": 0.97, "isotope": "17O", "quadrupole_coupling_size_MHz": 6.04, "highest_NQR_line_MHz": 1.61}, "O5": {"Vzz_1e21_V_per_m2": 8.89, "asymmetry": 0.18, "isotope": "17O", "quadrupole_coupling_size_MHz": 5.5, "highest_NQR_line_MHz": 1.64}, "O6": {"Vzz_1e21_V_per_m2": 9.12, "asymmetry": 0.21, "isotope": "17O", "quadrupole_coupling_size_MHz": 5.64, "highest_NQR_line_MHz": 1.68}, "O7": {"Vzz_1e21_V_per_m2": 9.69, "asymmetry": 0.8, "isotope": "17O", "quadrupole_coupling_size_MHz": 6.0, "highest_NQR_line_MHz": 1.64}, "O8": {"Vzz_1e21_V_per_m2": 10.1, "asymmetry": 0.15, "isotope": "17O", "quadrupole_coupling_size_MHz": 6.26, "highest_NQR_line_MHz": 1.87}, "O9": {"Vzz_1e21_V_per_m2": 8.74, "asymmetry": 0.15, "isotope": "17O", "quadrupole_coupling_size_MHz": 5.41, "highest_NQR_line_MHz": 1.62}}}, "ground_state": {"method": "r²SCAN", "program": "dft", "energy_above_hull_meV_per_atom": 0, "magnetic_order": "ferromagnetic", "kind_of_order_is_decided_in_this_method": false}, "notes_on_the_results": {"notes": ["In 10²¹ V/m², Vzz comes out as −16.0 (asymmetry 0.03) at Eu1 and −9.55 (asymmetry 0.61) at Eu2. That isn't given as a value, since the f shell isn't half full, and this calculation can't be relied on for which of its orbitals are filled.", "Where the asymmetry is near 1, Vzz's sign and axis say little.", "The remaining notes are on the crystal's structure and ground state.", "Its Eu has a moment of about 6 μB, which marks it as trivalent, or nearly so. The real trivalent ion has no moment in its ground state, since its orbital moment, which is left out here, cancels its spin. r²SCAN also puts its one empty majority-spin 4f level at or just above the Fermi level, which closes any real gap or makes it far too narrow.", "The magnetic order is undecided, since the lowest states are too close to rank with confidence.", "The gap depends on the order: in r²SCAN and on the same k-points, another state, with opposed spins and no net moment, has a gap that is 0.08 eV wider."]}, "run_times": {"this_property": ["r²SCAN single point with electric field gradients (60 atoms, 50 k-points, spin-polarised): 7.4 min on 16 vCPUs (AMD EPYC)."]}}